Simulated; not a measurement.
{"series": "SiCl3* → SiCl2* + Cl*, on the clean faces of conductors", "what_changes": "the face", "about": "These values are gathered from the members' own records, and the series may have further members that aren't given here. A pair of members is compared in the methods that have both. The methods disagree on it if two put it in opposite orders, each by more than any stated margin, and it's otherwise too close to tell if one is within that margin. Signs are counted likewise. A percentage is null where the mean size is within the margin. Agreement between methods doesn't show that they're right.", "quantities": [{"quantity": "the reaction's energy, in eV", "methods_and_checks": ["Plane-wave PAW DFT. rev-vdW-DF2 made the structures and vibrations, from starts that learned potentials proposed, and r²SCAN+rVV10, optB88-vdW and RPBE are single points on those structures. optB88-vdW is close kin to rev-vdW-DF2, so their agreement shows little, and RPBE has no dispersion, so it binds large fragments too weakly. A star marks what is adsorbed. Each fragment is alone in its cell on a clean face, where a film that grows is crowded and rough. Energies are electronic, with no zero-point energy unless they say so. Against 9 binding energies of H, O and small molecules on Ru, Rh and Ir, derived from measurements, the mean absolute error was 0.33 eV (29% of the mean size) in rev-vdW-DF2, 0.49 (43%) in r²SCAN+rVV10, 0.33 (29%) in optB88-vdW and 0.29 (25%) in RPBE. In rev-vdW-DF2, all of them were too strong. RPBE's error is mostly that of NH₃ and two alkanes, which it binds too weakly or not at all. In rev-vdW-DF2, 7 differences between them of over 0.2 eV (0.61 on average) were 25% off, and 100% had the right sign. So rev-vdW-DF2 missed our pass mark (0.2 eV and 25%, with differences under 50% off and 85% right in sign). Trends between faces are barely tested. No measured case had a halogen, a precursor or a large ligand, or was on Mo or a compound."], "members": [{"member": "C49-TiSi₂(021)", "rev-vdW-DF2": -0.6, "r²SCAN+rVV10": -0.65, "optB88-vdW": -0.5, "RPBE": -0.47}, {"member": "C54-TiSi₂(111)", "rev-vdW-DF2": 0.08, "r²SCAN+rVV10": 0.09, "optB88-vdW": 0.14, "RPBE": 0.08}, {"member": "C54-TiSi₂(131)", "rev-vdW-DF2": -1.16, "r²SCAN+rVV10": -1.36, "optB88-vdW": -1.16, "RPBE": -1.16}, {"member": "Co(0001)", "rev-vdW-DF2": -0.6, "r²SCAN+rVV10": -0.63, "optB88-vdW": -0.55, "RPBE": -0.51}, {"member": "CoSi(100)", "rev-vdW-DF2": 0.05, "r²SCAN+rVV10": -0.08, "optB88-vdW": 0.19, "RPBE": 0.22}, {"member": "CoSi₂(110)", "rev-vdW-DF2": -0.01, "r²SCAN+rVV10": -0.1, "optB88-vdW": 0.0, "RPBE": 0.01}, {"member": "CoSi₂(111)", "rev-vdW-DF2": 0.09, "r²SCAN+rVV10": -0.09, "optB88-vdW": 0.15, "RPBE": 0.08}, {"member": "CsCl-type RuSi(110)", "rev-vdW-DF2": 0.38, "r²SCAN+rVV10": 0.47, "optB88-vdW": 0.44, "RPBE": 0.43}, {"member": "Cu(111)", "rev-vdW-DF2": -0.06, "r²SCAN+rVV10": -0.22, "optB88-vdW": 0.01, "RPBE": 0.06}, {"member": "HfSi(210)", "rev-vdW-DF2": -0.35, "r²SCAN+rVV10": -0.3, "optB88-vdW": -0.35, "RPBE": -0.27}, {"member": "Ir(111)", "rev-vdW-DF2": -0.48, "r²SCAN+rVV10": -0.62, "optB88-vdW": -0.33, "RPBE": -0.23}, {"member": "IrSi(011)", "rev-vdW-DF2": -0.67, "r²SCAN+rVV10": -0.78, "optB88-vdW": -0.65, "RPBE": -0.75}, {"member": "MnP-type RhSi(011)", "rev-vdW-DF2": -0.65, "r²SCAN+rVV10": -0.69, "optB88-vdW": -0.64, "RPBE": -0.79}, {"member": "Mo(110)", "rev-vdW-DF2": -0.94, "r²SCAN+rVV10": -1.0, "optB88-vdW": -0.87, "RPBE": -0.64}, {"member": "Mo(111)", "rev-vdW-DF2": -0.72, "r²SCAN+rVV10": -0.73, "optB88-vdW": -0.73, "RPBE": -0.62}, {"member": "Mo₃Si(110)", "rev-vdW-DF2": 0.09, "r²SCAN+rVV10": 0.09, "optB88-vdW": 0.14, "RPBE": 0.15}, {"member": "Mo₅Si₃(110)", "rev-vdW-DF2": -0.82, "r²SCAN+rVV10": -0.86, "optB88-vdW": -0.83, "RPBE": -0.8}, {"member": "NbSi₂(10-12)", "rev-vdW-DF2": -0.39, "r²SCAN+rVV10": -0.5, "optB88-vdW": -0.38, "RPBE": -0.44}, {"member": "Ni(111)", "rev-vdW-DF2": -0.64, "r²SCAN+rVV10": -0.83, "optB88-vdW": -0.6, "RPBE": -0.61}, {"member": "NiSi(010)", "rev-vdW-DF2": -0.71, "r²SCAN+rVV10": -0.87, "optB88-vdW": -0.66, "RPBE": -0.67}, {"member": "NiSi(111)", "rev-vdW-DF2": -0.62, "r²SCAN+rVV10": -0.7, "optB88-vdW": -0.57, "RPBE": -0.58}, {"member": "NiSi₂(111)", "rev-vdW-DF2": 0.07, "r²SCAN+rVV10": 0.15, "optB88-vdW": 0.09, "RPBE": 0.03}, {"member": "PtSi(011)", "rev-vdW-DF2": -0.36, "r²SCAN+rVV10": -0.33, "optB88-vdW": -0.31, "RPBE": -0.18}, {"member": "Rh(100)", "rev-vdW-DF2": -0.93, "r²SCAN+rVV10": -1.08, "optB88-vdW": -0.87, "RPBE": -0.75}, {"member": "Rh(111)", "rev-vdW-DF2": -0.71, "r²SCAN+rVV10": -0.82, "optB88-vdW": -0.64, "RPBE": -0.59}, {"member": "Rh(211)", "rev-vdW-DF2": -1.11, "r²SCAN+rVV10": -1.14, "optB88-vdW": -1.04, "RPBE": -1.24}, {"member": "Ru(0001)", "rev-vdW-DF2": -0.85, "r²SCAN+rVV10": -0.92, "optB88-vdW": -0.78, "RPBE": -0.76}, {"member": "ScSi(010)", "rev-vdW-DF2": -1.28, "r²SCAN+rVV10": -1.3, "optB88-vdW": -1.31, "RPBE": -1.18}, {"member": "TaSi₂(10-12)", "rev-vdW-DF2": -0.25, "r²SCAN+rVV10": -0.32, "optB88-vdW": -0.2, "RPBE": -0.17}, {"member": "TiSi(210)", "rev-vdW-DF2": -0.13, "r²SCAN+rVV10": -0.04, "optB88-vdW": -0.14, "RPBE": -0.04}, {"member": "Ti₅Si₃(0001)", "note": "SiCl3* has no spin in r²SCAN+rVV10, which would make the slab a stronger magnet. Its energy includes rev-vdW-DF2's change with spin less the clean slab's, of -0.01 eV. SiCl3* had the program's warning on its electronic state: unconfirmed state. Cl* has no spin in r²SCAN+rVV10, which would make the slab a stronger magnet. Its energy includes rev-vdW-DF2's change with spin less the clean slab's, of -0.03 eV. Cl* had the program's warning on its electronic state: unconfirmed state. SiCl2* has no spin in r²SCAN+rVV10, which would make the slab a stronger magnet. Its energy includes rev-vdW-DF2's change with spin less the clean slab's, of -0.01 eV. SiCl2* had the program's warning on its electronic state: unconfirmed state.", "rev-vdW-DF2": -1.49, "r²SCAN+rVV10": -1.47, "optB88-vdW": -1.48, "RPBE": -1.27}, {"member": "W(110)", "rev-vdW-DF2": -0.83, "r²SCAN+rVV10": -0.97, "optB88-vdW": -0.72, "RPBE": -0.55}, {"member": "ZrSi₂(021)", "rev-vdW-DF2": -0.67, "r²SCAN+rVV10": -0.72, "optB88-vdW": -0.58, "RPBE": -0.63}, {"member": "hexagonal MoSi₂(10-11)", "rev-vdW-DF2": -0.86, "r²SCAN+rVV10": -0.97, "optB88-vdW": -0.79, "RPBE": -0.55}, {"member": "tetragonal MoSi₂(110)", "rev-vdW-DF2": -0.19, "r²SCAN+rVV10": -0.36, "optB88-vdW": -0.2, "RPBE": -0.32}, {"member": "tetragonal MoSi₂(112)", "rev-vdW-DF2": -0.32, "r²SCAN+rVV10": -0.35, "optB88-vdW": -0.26, "RPBE": -0.12}, {"member": "tetragonal WSi₂(112)", "rev-vdW-DF2": -0.4, "r²SCAN+rVV10": -0.46, "optB88-vdW": -0.33, "RPBE": -0.19}, {"member": "δ-Ni₂Si(100)", "rev-vdW-DF2": -0.22, "r²SCAN+rVV10": -0.31, "optB88-vdW": -0.08, "RPBE": -0.03}], "agreement": {"margin": 0.05, "all methods but RPBE": {"on_each_member's_sign": {"agree": 33, "disagree": 2, "too_close_to_tell": 3}, "on_each_pair's_order": {"agree": 606, "disagree": 11, "too_close_to_tell": 86}}, "all methods": {"on_each_member's_sign": {"agree": 31, "disagree": 3, "too_close_to_tell": 4}, "on_each_pair's_order": {"agree": 562, "disagree": 46, "too_close_to_tell": 95}}, "r²SCAN+rVV10 against rev-vdW-DF2": {"on_each_member's_sign": {"agree": 34, "disagree": 1, "too_close_to_tell": 3}, "on_each_pair's_order": {"agree": 618, "disagree": 5, "too_close_to_tell": 80}, "mean_difference": -0.0661, "mean_absolute_difference_as_percent_of_the_mean_size": 15.6, "mean_absolute_difference_in_changes_between_members_as_percent_of_their_mean_size": 18.3}, "optB88-vdW against rev-vdW-DF2": {"on_each_member's_sign": {"agree": 35, "disagree": 0, "too_close_to_tell": 3}, "on_each_pair's_order": {"agree": 634, "disagree": 1, "too_close_to_tell": 68}, "mean_difference": 0.0492, "mean_absolute_difference_as_percent_of_the_mean_size": 9.7, "mean_absolute_difference_in_changes_between_members_as_percent_of_their_mean_size": 10.0}, "RPBE against rev-vdW-DF2": {"on_each_member's_sign": {"agree": 32, "disagree": 1, "too_close_to_tell": 5}, "on_each_pair's_order": {"agree": 582, "disagree": 26, "too_close_to_tell": 95}, "mean_difference": 0.0845, "mean_absolute_difference_as_percent_of_the_mean_size": 21.0, "mean_absolute_difference_in_changes_between_members_as_percent_of_their_mean_size": 26.9}}}, {"quantity": "the barrier, as the rise from the reactants to the highest of them, the top and the products, in eV", "methods_and_checks": ["Plane-wave PAW DFT. rev-vdW-DF2 made the structures and vibrations, from starts that learned potentials proposed, and r²SCAN+rVV10, optB88-vdW and RPBE are single points on those structures. optB88-vdW is close kin to rev-vdW-DF2, so their agreement shows little, and RPBE has no dispersion, so it binds large fragments too weakly. A star marks what is adsorbed. Each fragment is alone in its cell on a clean face, where a film that grows is crowded and rough. Energies are electronic, with no zero-point energy unless they say so. Against 15 barriers of small molecules on Ru, Rh, Ir and NiAl, derived from measurements (three are those of functionals that match molecular beams, one of them RPBE), the mean absolute error was 0.41 eV (46% of the mean size) in rev-vdW-DF2, 0.50 (55%) in r²SCAN+rVV10, 0.35 (39%) in optB88-vdW and 0.16 (18%) in RPBE. On average rev-vdW-DF2 put the 7 from the gas 0.56 eV (77%) too low, the 5 splittings on the surface 0.29 eV (31%) too low and the 3 recombinations 0.28 eV (22%) too high. In rev-vdW-DF2, 29 differences between them of over 0.2 eV (0.87 on average) were 58% off, and 86% had the right sign. So rev-vdW-DF2 missed our pass mark (0.2 eV and 25%, with differences under 50% off and 85% right in sign). RPBE met it. Trends between faces are barely tested. No measured case had a halogen, a precursor or a large ligand, or was on Mo or a silicide."], "members": [{"member": "C49-TiSi₂(021)", "rev-vdW-DF2": 0.35, "r²SCAN+rVV10": 0.55, "optB88-vdW": 0.42, "RPBE": 0.42}, {"member": "C54-TiSi₂(111)", "rev-vdW-DF2": 0.19, "r²SCAN+rVV10": 0.22, "optB88-vdW": 0.2, "RPBE": 0.11}, {"member": "C54-TiSi₂(131)", "rev-vdW-DF2": 0.05, "r²SCAN+rVV10": 0.1, "optB88-vdW": 0.04, "RPBE": 0.07}, {"member": "Co(0001)", "rev-vdW-DF2": 0.07, "r²SCAN+rVV10": 0.03, "optB88-vdW": 0.09, "RPBE": 0.13}, {"member": "CoSi(100)", "rev-vdW-DF2": 0.12, "r²SCAN+rVV10": 0.09, "optB88-vdW": 0.19, "RPBE": 0.22}, {"member": "CoSi₂(110)", "rev-vdW-DF2": 0.15, "r²SCAN+rVV10": 0.13, "optB88-vdW": 0.17, "RPBE": 0.17}, {"member": "CoSi₂(111)", "rev-vdW-DF2": 0.36, "r²SCAN+rVV10": 0.31, "optB88-vdW": 0.39, "RPBE": 0.38}, {"member": "CsCl-type RuSi(110)", "note": "The saddle's mode hardly changes the reacting Si–Cl distance, so it's mainly another motion, such as a turn, a slide or an approach to the slab.", "rev-vdW-DF2": 0.8, "r²SCAN+rVV10": 0.9, "optB88-vdW": 0.8, "RPBE": 0.81}, {"member": "Cu(111)", "rev-vdW-DF2": 0.23, "r²SCAN+rVV10": 0.19, "optB88-vdW": 0.28, "RPBE": 0.37}, {"member": "HfSi(210)", "rev-vdW-DF2": 0.08, "r²SCAN+rVV10": 0.12, "optB88-vdW": 0.07, "RPBE": 0.07}, {"member": "Ir(111)", "rev-vdW-DF2": 0.35, "r²SCAN+rVV10": 0.32, "optB88-vdW": 0.44, "RPBE": 0.53}, {"member": "IrSi(011)", "rev-vdW-DF2": 0.02, "r²SCAN+rVV10": 0.03, "optB88-vdW": 0.02, "RPBE": 0.05}, {"member": "MnP-type RhSi(011)", "note": "On the lowest proposed path DFT found no saddle, and its start relaxed straight to the products.", "rev-vdW-DF2": 0.0, "r²SCAN+rVV10": 0.0, "optB88-vdW": 0.0, "RPBE": 0.0}, {"member": "Mo(110)", "note": "The saddle's mode hardly changes the reacting Cl–Si distance, so it's mainly another motion, such as a turn, a slide or an approach to the slab.", "rev-vdW-DF2": 0.01, "r²SCAN+rVV10": 0.01, "optB88-vdW": 0.02, "RPBE": 0.03}, {"member": "Mo(111)", "note": "Further bonds part past its top.", "rev-vdW-DF2": 0.24, "r²SCAN+rVV10": 0.3, "optB88-vdW": 0.22, "RPBE": 0.2}, {"member": "Mo(321)", "note": "Further bonds part past its top.", "rev-vdW-DF2": 0.07, "r²SCAN+rVV10": 0.11, "optB88-vdW": 0.07, "RPBE": 0.07}, {"member": "Mo₃Si(110)", "rev-vdW-DF2": 0.33, "r²SCAN+rVV10": 0.42, "optB88-vdW": 0.35, "RPBE": 0.45}, {"member": "Mo₅Si₃(110)", "rev-vdW-DF2": 0.31, "r²SCAN+rVV10": 0.33, "optB88-vdW": 0.32, "RPBE": 0.19}, {"member": "NbSi₂(10-12)", "rev-vdW-DF2": 0.12, "r²SCAN+rVV10": 0.15, "optB88-vdW": 0.15, "RPBE": 0.2}, {"member": "Ni(111)", "rev-vdW-DF2": 0.02, "r²SCAN+rVV10": 0.01, "optB88-vdW": 0.04, "RPBE": 0.06}, {"member": "NiSi(010)", "rev-vdW-DF2": 0.1, "r²SCAN+rVV10": 0.12, "optB88-vdW": 0.17, "RPBE": 0.31}, {"member": "NiSi(111)", "rev-vdW-DF2": 0.15, "r²SCAN+rVV10": 0.17, "optB88-vdW": 0.21, "RPBE": 0.31}, {"member": "NiSi₂(111)", "rev-vdW-DF2": 0.85, "r²SCAN+rVV10": 1.01, "optB88-vdW": 0.93, "RPBE": 1.05}, {"member": "PtSi(011)", "rev-vdW-DF2": 0.37, "r²SCAN+rVV10": 0.48, "optB88-vdW": 0.41, "RPBE": 0.7}, {"member": "Rh(100)", "rev-vdW-DF2": 0.03, "r²SCAN+rVV10": 0.03, "optB88-vdW": 0.04, "RPBE": 0.05}, {"member": "Rh(111)", "rev-vdW-DF2": 0.1, "r²SCAN+rVV10": 0.08, "optB88-vdW": 0.13, "RPBE": 0.15}, {"member": "Rh(211)", "note": "In DFT a rough band between a minimum of the reactants and one of the products showed no saddle above both, so the top is the highest minimum on it.", "rev-vdW-DF2": 0.09, "r²SCAN+rVV10": 0.15, "optB88-vdW": 0.07, "RPBE": 0.0}, {"member": "Ru(0001)", "rev-vdW-DF2": 0.13, "r²SCAN+rVV10": 0.17, "optB88-vdW": 0.15, "RPBE": 0.21}, {"member": "ScSi(010)", "note": "On a rigid slab the saddle has no imaginary mode, so its lowest one is left out of the rates. ", "rev-vdW-DF2": 0.0, "r²SCAN+rVV10": 0.01, "optB88-vdW": 0.0, "RPBE": 0.01}, {"member": "TaSi₂(10-12)", "rev-vdW-DF2": 0.21, "r²SCAN+rVV10": 0.3, "optB88-vdW": 0.28, "RPBE": 0.4}, {"member": "TiSi(210)", "rev-vdW-DF2": 0.12, "r²SCAN+rVV10": 0.17, "optB88-vdW": 0.1, "RPBE": 0.12}, {"member": "Ti₅Si₃(0001)", "note": "SiCl3* has no spin in r²SCAN+rVV10, which would make the slab a stronger magnet. Its energy includes rev-vdW-DF2's change with spin less the clean slab's, of -0.01 eV. SiCl3* had the program's warning on its electronic state: unconfirmed state. Cl* has no spin in r²SCAN+rVV10, which would make the slab a stronger magnet. Its energy includes rev-vdW-DF2's change with spin less the clean slab's, of -0.03 eV. Cl* had the program's warning on its electronic state: unconfirmed state. SiCl2* has no spin in r²SCAN+rVV10, which would make the slab a stronger magnet. Its energy includes rev-vdW-DF2's change with spin less the clean slab's, of -0.01 eV. SiCl2* had the program's warning on its electronic state: unconfirmed state. The top has no spin in r²SCAN+rVV10, which would make the slab a stronger magnet. Its energy includes rev-vdW-DF2's change with spin less the clean slab's, of 0.00 eV. The top had the program's warning on its electronic state: unconfirmed state. ", "rev-vdW-DF2": 0.63, "r²SCAN+rVV10": 0.8, "optB88-vdW": 0.59, "RPBE": 0.67}, {"member": "W(110)", "rev-vdW-DF2": 0.07, "r²SCAN+rVV10": 0.06, "optB88-vdW": 0.1, "RPBE": 0.12}, {"member": "ZrSi₂(021)", "rev-vdW-DF2": 0.3, "r²SCAN+rVV10": 0.5, "optB88-vdW": 0.37, "RPBE": 0.5}, {"member": "hexagonal MoSi₂(10-11)", "note": "The saddle's mode hardly changes the reacting Cl–Si distance, so it's mainly another motion, such as a turn, a slide or an approach to the slab.", "rev-vdW-DF2": 0.33, "r²SCAN+rVV10": 0.32, "optB88-vdW": 0.36, "RPBE": 0.38}, {"member": "tetragonal MoSi₂(110)", "rev-vdW-DF2": 0.05, "r²SCAN+rVV10": 0.0, "optB88-vdW": 0.01, "RPBE": 0.0}, {"member": "tetragonal MoSi₂(112)", "rev-vdW-DF2": 0.23, "r²SCAN+rVV10": 0.3, "optB88-vdW": 0.34, "RPBE": 0.61}, {"member": "tetragonal WSi₂(112)", "rev-vdW-DF2": 0.23, "r²SCAN+rVV10": 0.26, "optB88-vdW": 0.35, "RPBE": 0.62}, {"member": "δ-Ni₂Si(100)", "rev-vdW-DF2": 0.22, "r²SCAN+rVV10": 0.11, "optB88-vdW": 0.37, "RPBE": 0.39}], "agreement": {"margin": 0.05, "all methods but RPBE": {"on_each_member's_sign": {"agree": 30, "disagree": 0, "too_close_to_tell": 9}, "on_each_pair's_order": {"agree": 495, "disagree": 14, "too_close_to_tell": 232}}, "all methods": {"on_each_member's_sign": {"agree": 29, "disagree": 0, "too_close_to_tell": 10}, "on_each_pair's_order": {"agree": 463, "disagree": 48, "too_close_to_tell": 230}}, "r²SCAN+rVV10 against rev-vdW-DF2": {"on_each_member's_sign": {"agree": 30, "disagree": 0, "too_close_to_tell": 9}, "on_each_pair's_order": {"agree": 525, "disagree": 4, "too_close_to_tell": 212}, "mean_difference": 0.0328, "mean_absolute_difference_as_percent_of_the_mean_size": 26.2, "mean_absolute_difference_in_changes_between_members_as_percent_of_their_mean_size": 37.3}, "optB88-vdW against rev-vdW-DF2": {"on_each_member's_sign": {"agree": 31, "disagree": 0, "too_close_to_tell": 8}, "on_each_pair's_order": {"agree": 537, "disagree": 0, "too_close_to_tell": 204}, "mean_difference": 0.0303, "mean_absolute_difference_as_percent_of_the_mean_size": 18.6, "mean_absolute_difference_in_changes_between_members_as_percent_of_their_mean_size": 23.8}, "RPBE against rev-vdW-DF2": {"on_each_member's_sign": {"agree": 30, "disagree": 0, "too_close_to_tell": 9}, "on_each_pair's_order": {"agree": 505, "disagree": 27, "too_close_to_tell": 209}, "mean_difference": 0.0782, "mean_absolute_difference_as_percent_of_the_mean_size": 47.4, "mean_absolute_difference_in_changes_between_members_as_percent_of_their_mean_size": 62.8}}}]}